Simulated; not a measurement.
{"kind": "the pinning of a ferroelectric domain wall by a point defect", "material": "GaN", "phase": "wurtzite (P6₃mc), whose non-polar parent has flat hexagonal layers. That phase is assumed, and needn't be the stable one, nor switch in practice", "condition": "on its own relaxed lattice", "wall": "180° wall on (21-30), an IDB* with a kink every 2½ cells, whose step moves those kinks", "defect": "Si in place of Ga, with a charge of +1", "site": "at (0.333, 0.667, 0) of the non-polar parent's cell", "method": "Plane-wave PAW DFT at 0 K, with no applied field and no zero-point energy, in our DFT code, whose builds are named with the runs below. The main method is r²SCAN+rVV10, on whose forces the structures were relaxed. The periodic cell has 216 sites and two walls, and is 28 Å long. Its vectors are held at the clean cell's, midway through a step. The defect repeats every 8.4 Å along the wall, one to 87 Å², and every energy is for that area. A uniform background balances its charge, with no correction. Its images make a charged sheet, whose field can attract a wall that is more polarisable than a domain. One wall was put at 8 places, 1.0 Å apart. At each, the defect began on its own site, wherever the switching had carried that, and its diffusion wasn't searched. Deep in a domain the defect lies 8.7 Å or more from either wall. Each time DFT relaxed it, the learned potential PET-MAD then relaxed 11 shaken copies, and DFT tried the lowest other forms that it found, and those from the wall's other places, if any. A wall's stated distance leaves out any slide or lean of under a fifth of a step. At its lowest place, the host's moves and any empty site count from a clean cell whose wall lies only about there, which can shift them by 0.1 Å or more. A climbing elastic band joins each place to the next. It began on the clean wall's path, and on another too where PET-MAD found a lower one from other orders of the moving rows. The values in r²SCAN, PBEsol, LDA and HSE06 are single points on the main method's structures, stretched to each one's own lattice, which tend to agree better than separate relaxations would. Our DFT code's energies are on a shifted 2×2×1 k-mesh, at a cutoff of 540 eV (510 in HSE06). Its search for lower electronic states was on for each of those points, which were closed shells, without spin.", "numerical_checks": "For 55 cases in AlN, GaN and ZnO, a cell of 1.5 or 2 times the area, with longer columns, changed 54 bindings by 0.012 eV on average (7% of their mean size, and 0.15 eV at most, though some under 0.04 eV rose by half or more), and one by 0.22 eV, or 46% (GaN's N vacancy with a charge of +3, which took another form in the wider cell). But the barrier through the defect, less the clean wall's, fell in 46 of the 47 that have one, on average by about 100% of its mean size, and in nine enough to change its sign. For three defects in PbTiO₃, at 2.25 times the area, those two changes were 27% and 87%. For six at HfO₂'s Pbca wall, at twice the area, they were 7% and 104%, and for a charged vacancy the second changed sign. At another of HfO₂'s (010) walls three bindings fell by 8 to 38%, most for a charged vacancy that had held the wall partway through a step. So barriers, and such bindings, hold only for the cell that is named. Other walls of fluorites, and the niobates, hadn't been compared so. In 16 cases VASP's bindings on the same structures differed by 4% on average. Three times as many shaken copies changed none of 15 defects in AlN, HfO₂ and PbTiO₃ by over 1 meV, but shakes can miss a lower form altogether. Only fluorites can have had such starts, and the method says if they did. ", "series": ["The 180° wall on (21-30), an IDB* with a kink every 2½ cells, whose step moves those kinks, in GaN, on its own relaxed lattice, with a defect at (0.333, 0.667, 0) of the non-polar parent's cell, in a supercell of 216 sites, changing the defect"], "lab_check": "No measured barrier or binding energy was found, nor any directly measured wall energy, so those are unchecked. The main method met five of six marks on walls' structure and gap, which were set beforehand. At GaN's (10-10) wall one domain's Ga layers lie 7.5 pm along c from the other's N layers, against a measured 8 ± 1 (7% less), and the wall expands by 4.7 pm, against 0 ± 4, which is the miss (1.7% of the planes' spacing; Labat et al., doi:10.1021/acsnano.5b03857). That plane is lower than (11-20), as is seen. The gap there is unchanged within 0.4%, where luminescence suggests a fall of 0.55% (arXiv:1607.04036). That met its mark only barely, so small changes of a gap shouldn't be trusted. In GaN with 31% Sc, the steps between facing columns are 2% larger for the metals, and 15% smaller for N, than those imaged in a film that its authors modelled at that share (arXiv:2312.08645).", "frame": "The wall lies in the xy plane, with the domain A above it and B below, and a step moves it upwards, so that B grows. From the non-polar parent, A's cations are shifted against its anions towards +x, and B's towards −x, and at a 90° wall both towards +z as well. A row is a line of atoms along x.", "meanings": "The binding energy is how far the lowest of the wall's places lies below the defect deep in the domain that it prefers. It's about zero or negative for a defect that repels the wall. The highest climb is the largest rise from any place to a later one as the wall passes, where steps beyond those calculated are taken to have the clean barrier.", "binding_energy_eV": {"r²SCAN+rVV10": 0.191, "r²SCAN": 0.188, "PBEsol": 0.18, "LDA": 0.185, "HSE06": 0.185}, "energy_deep_in_B_less_that_deep_in_A_eV": {"r²SCAN+rVV10": 0.0, "r²SCAN": 0.0, "PBEsol": 0.0, "LDA": 0.0, "HSE06": 0.0}, "clean_wall's_barrier_eV": {"r²SCAN+rVV10": 1.138, "r²SCAN": 1.135, "PBEsol": 1.095, "LDA": 1.146, "HSE06": 1.137}, "barrier_of_the_step_through_the_defect_upwards_and_downwards_eV": {"r²SCAN+rVV10": [1.677, 1.678], "r²SCAN": [1.679, 1.68], "PBEsol": [1.521, 1.522], "LDA": [1.567, 1.569], "HSE06": [1.687, 1.688]}, "highest_climb_to_pass_the_defect_upwards_and_downwards_eV": {"r²SCAN+rVV10": [1.677, 1.736], "r²SCAN": [1.679, 1.734], "PBEsol": [1.521, 1.579], "LDA": [1.567, 1.629], "HSE06": [1.687, 1.737]}, "agreement": "The methods agree on the sign of the defect's binding energy to the wall, and span 6% of the largest value. The methods agree on the sign of the barrier of the step through the defect, as the mean of its two directions, less the clean wall's, and span 23% of the largest value. The methods agree on the sign of the highest climb to pass the defect, in the harder direction, less the clean wall's barrier, and span 19% of the largest value.", "as_the_wall_passes": {"states": ["defect deep in A", "wall 3.5 Å below the defect", "top of band 1", "wall 2.4 Å below the defect", "top of band 2", "wall 1.4 Å below the defect", "top of band 3", "wall 0.3 Å below the defect", "top of band 4", "wall 0.7 Å above the defect", "top of band 5", "wall 1.7 Å above the defect", "top of band 6", "wall 2.8 Å above the defect", "top of band 7", "wall 3.8 Å above the defect", "defect deep in B"], "energies_eV": {"r²SCAN+rVV10": [0.0, 0.022, 1.092, -0.081, 0.975, -0.04, 1.038, -0.131, 1.546, -0.132, 0.883, -0.191, 0.965, -0.1, 1.071, 0.005, 0.0], "r²SCAN": [0.0, 0.023, 1.09, -0.078, 0.974, -0.043, 1.031, -0.134, 1.545, -0.135, 0.882, -0.188, 0.963, -0.098, 1.069, 0.006, 0.0], "PBEsol": [0.0, 0.02, 1.048, -0.076, 0.938, -0.035, 1.0, -0.122, 1.399, -0.123, 0.851, -0.18, 0.929, -0.094, 1.029, 0.004, 0.0], "LDA": [0.0, 0.02, 1.097, -0.079, 0.983, -0.035, 1.05, -0.123, 1.444, -0.125, 0.895, -0.185, 0.976, -0.097, 1.078, 0.004, 0.0], "HSE06": [0.0, 0.024, 1.098, -0.075, 0.984, -0.044, 1.033, -0.136, 1.551, -0.137, 0.89, -0.186, 0.969, -0.095, 1.075, 0.006, 0.0]}}, "in_r²SCAN+rVV10": {"clean_wall_energy_mJ_per_m2": 390, "single_domain": {"lattice_Å": {"a": 3.177, "c": 5.174}, "change_of_polarisation_as_the_wall_passes_by_Berry_phases_µC_per_cm2": 268.4}, "deep_in_A": {"Si in place of Ga": {"distances_to_the_nearest_counter_ions_Å": [1.78, 1.78, 1.78, 1.79, 3.24], "Bader_charge": 3.14}, "furthest_move_of_a_host_atom": "N, by 0.17 Å"}, "deep_in_B": {"Si in place of Ga": {"distances_to_the_nearest_counter_ions_Å": [1.78, 1.78, 1.78, 1.79, 3.25], "Bader_charge": 3.14}, "furthest_move_of_a_host_atom": "N, by 0.17 Å"}, "at_the_lowest_of_the_wall's_places": {"Si in place of Ga": {"distances_to_the_nearest_counter_ions_Å": [1.76, 1.76, 1.78, 1.78, 3.26], "Bader_charge": 3.15}, "furthest_move_of_a_host_atom": "N, by 0.16 Å"}}, "from_the_last_filled_level_to_the_first_empty_one_on_the_k-mesh_deep_in_A_deep_in_B_and_at_the_lowest_place_eV": {"about": "The charged sheet bends the bands across this cell, which can narrow these by 1 eV or more, and in a squat cell its images can widen them. So they're neither the crystal's gap nor a lone defect's level.", "r²SCAN+rVV10": [3.13, 3.13, 3.12], "HSE06": [3.95, 3.95, 3.94], "with_the_walls_and_no_defect": {"r²SCAN+rVV10": 3.39, "HSE06": 4.23}}, "structure_in_r²SCAN+rVV10": {"about": "The atoms within 3.9 Å of the defect at the lowest of the wall's places, in Å from it.", "atoms": ["Si 0.000 0.000 0.000", "N 0.581 1.638 0.285", "N 0.584 -1.103 1.244", "N -1.781 -0.002 -0.005", "N 0.586 -0.565 -1.588", "Ga 0.013 -2.960 0.987", "Ga -2.539 1.790 0.306", "Ga -2.542 -1.217 1.363", "Ga -0.005 2.974 -1.051", "Ga 2.587 -0.605 -1.725", "Ga -0.008 0.609 -3.110", "Ga -2.571 -0.613 -1.752", "Ga 2.618 1.767 0.298", "Ga 2.616 -1.205 1.343", "Ga -0.009 -2.419 -2.064", "N 3.256 -0.006 -0.006", "Ga 0.682 2.401 2.145", "Ga 0.678 -0.570 3.190", "N -1.949 -2.983 1.002", "N 0.058 1.209 3.504", "N 0.643 2.399 -2.772", "N -1.948 0.599 -3.114", "N -1.938 3.003 -1.049", "N -1.947 -2.410 -2.077", "N 0.649 -3.641 -0.692"]}, "run_times": ["r²SCAN+rVV10 relaxation of the unit cell in our DFT code, with starts or steps proposed by the learned potential PET-MAD, and its Berry phases (4 atoms): 25 s on 8 vCPUs (AMD EPYC).", "r²SCAN+rVV10 relaxations and elastic bands of a clean wall in our DFT code, with starts or steps proposed by the learned potential PET-MAD (108 atoms): 1,706 s on 8 vCPUs (AMD EPYC).", "r²SCAN+rVV10 single points in our DFT code, with a search for lower electronic states (108 atoms): 219 s on 8 vCPUs (AMD EPYC).", "r²SCAN+rVV10 relaxations and elastic bands of the clean wall in the defect's cell, in our DFT code, with starts or steps proposed by the learned potential PET-MAD (216 atoms): 3,558 s on 32 vCPUs (AMD EPYC).", "r²SCAN+rVV10 relaxations of the defect with the wall at one place, in our DFT code, with starts or steps proposed by the learned potential PET-MAD, 10 runs (216 atoms): 175 to 260 s each on 16 vCPUs (AMD EPYC, Intel Xeon).", "r²SCAN+rVV10 relaxations in our DFT code, where the defect's forms at the wall's places differed, from each other's: 6 s on 16 vCPUs (AMD EPYC).", "r²SCAN+rVV10 elastic bands of one step of the wall, in our DFT code, with starts or steps proposed by the learned potential PET-MAD, 7 runs (216 atoms): 897 to 2,655 s each on 16 vCPUs (AMD EPYC, Intel Xeon).", "r²SCAN+rVV10 single points in our DFT code, with a search for lower electronic states, 2 runs (216 atoms): 608 to 1,334 s each on 16 vCPUs (AMD EPYC).", "r²SCAN relaxation of the unit cell in our DFT code, with starts or steps proposed by the learned potential PET-MAD, and its Berry phases (4 atoms): 25 s on 8 vCPUs (AMD EPYC).", "r²SCAN single points in our DFT code, with a search for lower electronic states, 2 runs (216 atoms): 405 to 992 s each on 16 vCPUs (AMD EPYC).", "PBEsol relaxation of the unit cell in our DFT code, with starts or steps proposed by the learned potential PET-MAD, and its Berry phases (4 atoms): 22 s on 8 vCPUs (AMD EPYC).", "PBEsol single points in our DFT code, with a search for lower electronic states, 2 runs (216 atoms): 394 to 764 s each on 16 vCPUs (AMD EPYC).", "LDA relaxation of the unit cell in our DFT code, with starts or steps proposed by the learned potential PET-MAD, and its Berry phases (4 atoms): 28 s on 8 vCPUs (AMD EPYC).", "LDA single points in our DFT code, with a search for lower electronic states, 2 runs (216 atoms): 319 to 854 s each on 16 vCPUs (AMD EPYC).", "HSE06 relaxation of the unit cell in our DFT code, with starts or steps proposed by the learned potential PET-MAD (4 atoms): 28 s on 8 vCPUs (AMD EPYC).", "HSE06 single points in our DFT code, with a search for lower electronic states, 2 runs (216 atoms): 190 to 358 s each on one H200."]}